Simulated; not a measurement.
{"material": "amorphous Hf₅₂Mg₄₈ oxide", "family": "amorphous high-κ oxides", "design": {"base": "Hf", "second": "Mg", "second_percent": 48, "third": null, "third_percent": 0, "fourth": null, "fourth_percent": 0, "nitrogen": 0}, "nominal_atomic_percent": {"Hf": 20.63, "Mg": 19.05, "O": 60.32}, "method": "One cell of this glass, which learned potentials quenched from the melt and DFT then relaxed. One cell's values scatter about the glass's. Springs kept the hot anions from pairing. So fast a quench leaves more disorder than a real glass has, and the composition may really crystallise or unmix. VASP then calculated the cells in r²SCAN+rVV10 at one k-point, without spin. A cell counts as relaxed if no force is over 0.15 eV/Å. A learned potential proposes how the ions follow a strain or a field, and directions in which it slides are pinned. That can leave one cell's modulus a fifth too high. The moduli are Voigt's averages, an upper bound. Neighbours are counted within 1.32 times the cation's usual distance to its three nearest anions, and their means are over the cations. The mean bond length averages each kind of bond's median. The formation energy is from the elements' crystals and molecules, whose runs had their own cutoff and k-meshes, with no correction. The electrons' responses are plain r²SCAN's. The spectrum is of independent electrons on a finer mesh, with the empty bands raised by HSE06's shift. Tauc's line is fitted where α is 30,000 to 200,000 per cm, and no gap is given where it ends well below the cells' lowest transitions. The index is at 633 nm, from ε∞ in a finite field, with that spectrum's dispersion.", "check_against_measurements": {"summary": "Against measurements on dense films and bulk glasses of oxides and oxynitrides, this method's mean error, and its root-mean-square error in a change, were: density 1% low and 5% (45 cases); Young's modulus 18% low and 21% (29 cases); index 1% high and 3% (34 cases); dielectric constant κ 3% low and 37% (76 cases); Tauc gap 13% low and 23% (31 cases, and 1 with no value). Over amorphous materials of all sorts, they were 1% high and 2% for 50 bond lengths, and 1% high and 13% for 53 coordination numbers. No formation energy or thermal conductivity was compared.", "properties": {"density": {"bar": "met", "least_change_taken_as_resolved": "12%"}, "Young's modulus": {"bar": "missed, with an error in a change of 21% (23% among films), against a bar of 11% and 64% for predicting no change", "least_change_taken_as_resolved": "26%"}, "refractive index": {"bar": "missed, with an error in a change of 4.1% among films, against a bar of 3.5% and 19% for predicting no change", "least_change_taken_as_resolved": "7%"}, "dielectric constant κ": {"bar": "missed, with an error in a change of 37% (45% among films), against a bar of 15% and 90% for predicting no change", "least_change_taken_as_resolved": "57%"}, "Tauc gap": {"bar": "missed, with an error in a change of 23%, against a bar of 9% and 39% for predicting no change", "least_change_taken_as_resolved": "26%"}, "mean bond length": {"bar": "missed, with an error in a change of 2.7% among films, against a bar of 2% and 22% for predicting no change", "least_change_taken_as_resolved": "4%"}, "mean coordination number": {"bar": "missed, with an error in a change of 13% (15% among films), against a bar of 10% and 69% for predicting no change", "least_change_taken_as_resolved": "17%"}}}, "atoms_in_the_cell": {"Hf": 20, "Mg": 19, "O": 59}, "density_g_per_cm3": 7.071, "youngs_modulus_gpa": 104.816, "mean_coordination": 5.564, "mean_bond_length_angstrom": 2.058, "formation_energy_ev_per_atom": -3.392, "static_dielectric_constant": 16.442, "refractive_index": 1.929, "tauc_gap_ev": 5.56, "bulk_modulus_gpa": 100.081, "shear_modulus_gpa": 39.54, "electronic_dielectric_constant": 3.625, "hse06_gap_between_levels_at_gamma_ev": 5.294, "failures": [], "structure_from_the_learned_potential": {"cubic_cell_side_angstrom": 10.527, "positions_angstrom": {"Hf": [[5.098, 4.919, 8.205], [7.756, 5.95, 3.757], [2.423, 2.066, 9.923], [0.266, 1.073, 2.021], [0.645, 5.586, 4.922], [10.383, 6.999, 1.494], [7.796, 1.262, 8.176], [3.43, 2.65, 2.554], [7.996, 4.052, 0.342], [9.613, 0.674, 5.396], [4.982, 0.045, 7.153], [2.35, 5.413, 9.706], [1.984, 10.479, 7.665], [6.07, 0.433, 3.024], [7.569, 9.048, 5.137], [4.822, 8.047, 9.214], [10.244, 3.472, 7.983], [4.618, 8.194, 4.104], [2.509, 2.775, 6.049], [2.799, 9.141, 1.615]], "Mg": [[5.603, 6.165, 0.821], [10.366, 9.619, 10.181], [7.723, 8.718, 9.289], [2.781, 5.861, 2.615], [7.637, 6.129, 7.194], [3.934, 5.507, 5.602], [0.91, 8.561, 4.441], [9.661, 6.575, 9.157], [2.047, 7.43, 7.445], [8.002, 1.1, 0.533], [5.173, 0.295, 10.28], [2.662, 0.111, 4.485], [6.005, 3.842, 2.773], [0.385, 4.001, 0.927], [9.86, 8.555, 6.945], [7.705, 8.666, 1.511], [8.862, 3.159, 3.42], [5.31, 2.998, 10.525], [6.133, 3.125, 5.704]], "O": [[9.601, 9.176, 4.878], [0.847, 3.979, 6.263], [1.168, 0.606, 0.015], [8.758, 7.343, 2.661], [3.415, 8.922, 7.767], [5.24, 6.343, 4.441], [6.567, 10.462, 1.215], [8.569, 7.644, 7.985], [2.482, 4.965, 4.403], [0.649, 7.221, 6.049], [5.995, 9.685, 8.667], [9.287, 5.109, 7.856], [6.59, 4.436, 7.071], [4.032, 1.704, 0.836], [1.159, 8.388, 0.85], [6.254, 1.469, 6.755], [4.205, 4.399, 2.057], [10.133, 1.78, 3.845], [6.372, 7.843, 0.07], [0.606, 9.256, 8.278], [2.857, 8.599, 4.887], [7.673, 0.519, 4.261], [8.616, 10.517, 9.456], [3.773, 7.534, 2.32], [3.638, 0.817, 8.807], [6.534, 8.822, 3.333], [9.576, 4.979, 3.863], [7.778, 7.058, 5.41], [4.231, 3.683, 6.318], [5.818, 6.779, 7.99], [2.4, 2.115, 4.19], [6.267, 4.667, 9.971], [9.526, 5.387, 0.405], [4.174, 10.168, 3.107], [3.298, 5.85, 7.528], [8.287, 10.173, 6.751], [1.56, 1.988, 7.856], [0.975, 0.079, 5.857], [9.347, 10.457, 1.493], [0.955, 6.917, 3.307], [1.057, 3.723, 9.602], [3.381, 0.828, 6.193], [3.725, 3.723, 9.422], [6.878, 2.713, 1.412], [1.566, 5.565, 1.074], [5.176, 2.203, 3.585], [4.052, 6.388, 10.133], [7.242, 3.952, 4.251], [5.573, 9.303, 5.697], [9.452, 2.849, 1.512], [9.248, 2.082, 6.851], [1.472, 10.206, 2.915], [1.071, 6.596, 8.931], [6.374, 1.698, 9.535], [9.218, 8.019, 0.1], [1.698, 2.659, 1.48], [6.989, 5.361, 1.939], [3.918, 9.341, 0.061], [8.764, 2.821, 9.37]]}}, "structure_relaxed_by_dft": {"cubic_cell_side_angstrom": 10.532, "positions_angstrom": {"Hf": [[5.107, 4.907, 8.214], [7.754, 5.952, 3.768], [2.435, 2.072, 9.922], [0.273, 1.09, 2.004], [0.647, 5.593, 4.924], [10.392, 7.01, 1.489], [7.8, 1.257, 8.165], [3.436, 2.664, 2.551], [8.013, 4.054, 0.344], [9.618, 0.676, 5.39], [4.981, 0.038, 7.164], [2.351, 5.416, 9.697], [1.991, 10.483, 7.676], [6.083, 0.44, 3.002], [7.573, 9.058, 5.13], [4.824, 8.041, 9.231], [10.246, 3.468, 7.988], [4.624, 8.212, 4.113], [2.502, 2.762, 6.056], [2.807, 9.161, 1.629]], "Mg": [[5.604, 6.14, 0.825], [10.37, 9.628, 10.187], [7.728, 8.723, 9.301], [2.775, 5.877, 2.608], [7.632, 6.133, 7.197], [3.925, 5.518, 5.61], [0.905, 8.559, 4.436], [9.662, 6.579, 9.162], [2.026, 7.446, 7.467], [8.005, 1.095, 0.509], [5.171, 0.285, 10.279], [2.656, 0.117, 4.492], [6.024, 3.829, 2.771], [0.39, 4.017, 0.92], [9.849, 8.551, 6.945], [7.696, 8.651, 1.515], [8.881, 3.165, 3.431], [5.328, 2.985, 0.005], [6.13, 3.12, 5.704]], "O": [[9.613, 9.185, 4.886], [0.855, 3.987, 6.275], [1.164, 0.618, 0.011], [8.758, 7.34, 2.669], [3.419, 8.922, 7.784], [5.254, 6.354, 4.45], [6.576, 10.454, 1.197], [8.561, 7.643, 7.993], [2.484, 4.98, 4.393], [0.646, 7.219, 6.055], [5.999, 9.678, 8.673], [9.286, 5.104, 7.871], [6.601, 4.421, 7.078], [4.041, 1.693, 0.843], [1.158, 8.415, 0.872], [6.254, 1.462, 6.751], [4.224, 4.413, 2.052], [10.148, 1.781, 3.842], [6.374, 7.828, 0.078], [0.605, 9.252, 8.265], [2.852, 8.615, 4.887], [7.682, 0.523, 4.247], [8.623, 10.518, 9.444], [3.764, 7.548, 2.335], [3.645, 0.814, 8.815], [6.53, 8.836, 3.332], [9.583, 4.982, 3.876], [7.794, 7.067, 5.417], [4.219, 3.685, 6.318], [5.808, 6.77, 7.989], [2.418, 2.122, 4.189], [6.272, 4.658, 9.975], [9.53, 5.395, 0.403], [4.178, 10.176, 3.108], [3.28, 5.85, 7.553], [8.29, 10.177, 6.747], [1.564, 1.99, 7.874], [0.978, 0.114, 5.867], [9.354, 10.482, 1.482], [0.946, 6.921, 3.306], [1.056, 3.733, 9.6], [3.384, 0.827, 6.205], [3.732, 3.716, 9.446], [6.885, 2.696, 1.405], [1.567, 5.579, 1.071], [5.183, 2.206, 3.582], [4.055, 6.381, 10.148], [7.251, 3.952, 4.259], [5.579, 9.304, 5.704], [9.46, 2.871, 1.513], [9.257, 2.08, 6.847], [1.475, 10.234, 2.917], [1.063, 6.618, 8.959], [6.369, 1.685, 9.526], [9.215, 8.03, 0.104], [1.705, 2.675, 1.476], [7.008, 5.346, 1.939], [3.921, 9.336, 0.066], [8.767, 2.807, 9.377]]}}, "run_times": ["melt and quench on the learned potential PET-MAD-S 1.6 (with VASP's single points, to correct its pressure), 6 runs (98 to 101 atoms): 4,007 to 8,327 s each on 4 vCPUs (AMD EPYC, Intel Xeon).", "r²SCAN+rVV10 relaxation in VASP, 6 runs (98 to 101 atoms): 241 to 572 s each on 16 vCPUs (AMD EPYC, Intel Xeon).", "r²SCAN response to a field in VASP, 4 runs (98 to 101 atoms): 977 to 1,657 s each on 16 vCPUs (AMD EPYC).", "r²SCAN+rVV10 force constants in VASP, 4 runs (98 to 101 atoms): 519 to 1,097 s each on 16 vCPUs (AMD EPYC, Intel Xeon).", "r²SCAN+rVV10 elastic constants in VASP, 6 runs (98 to 101 atoms): 598 to 2,089 s each on 16 vCPUs (AMD EPYC, Intel Xeon).", "HSE06 levels in VASP, 4 runs (98 to 101 atoms): 117 to 232 s each on 16 vCPUs (AMD EPYC, Intel Xeon).", "r²SCAN optical spectrum in VASP, 4 runs (98 to 101 atoms): 439 to 1,032 s each on 16 vCPUs (AMD EPYC)."]}